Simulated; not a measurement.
{"formula": "TiW", "space_group": "Pmmn", "property": "orbital make-up of the electronic states", "method": {"name": "r²SCAN, with Löwdin's projections of the states", "program": "our DFT code", "known_error": "In our tests on 61 crystals, our DFT code and VASP agreed within 0.05 eV on a centre and 1 point on a share nine times in ten, but another choice of orbitals often changes a share by 10 to 60% of itself, and typically moves a centre by 0.1 eV, or by 0.3 for an early metal's d and 0.7 for a metal's p."}, "notes": ["Our DFT code projects the states on free atoms' orbitals, made orthogonal by Löwdin's method, and our own script averages over energy, so counts and shares are approximate.", "A shell's centre is the mean energy of the middle 80% of its filled states, over all its element's atoms, and its marks are the means around their 10% and 90% points. Its count includes its share of the bonds, so a formally empty shell has one too.", "Energies are from the Fermi level, and states are counted down to −17 eV. A shell may have gaps between its marks, so its centre is a mean and needn't be a level. Weight in a distant band can pull a mark far out, and the centre too.", "Densities of states are of both spins, and are converged to about 5%, except beside narrow peaks and in dips. Those at the Fermi level are averaged over about 0.1 eV, so beside a steep edge they take in its tail.", "The rest of the states lies in shells that aren't named, such as most elements' outer s, or in no orbital, as between the atoms. Most metals' empty p shells aren't projected on, so their neighbours' counts and shares take in part of that weight.", "These states are calculated without spin–orbit coupling, which would split W 5d."], "values": {"filled_shells": {"Ti 3d": {"electrons_per_atom": 2.9, "centre_eV": -1.29, "lower_mark_eV": -3.2, "upper_mark_eV": -0.2}, "W 5d": {"electrons_per_atom": 5.1, "centre_eV": -2.16, "lower_mark_eV": -4.2, "upper_mark_eV": -0.5}}, "states_at_the_fermi_level_per_eV_per_atom": 0.98, "mean_states_per_eV_per_atom_in_ranges_from_the_fermi_level": {"−1.5 to 0 eV": 1.35, "−0.3 to 0 eV": 1.15, "0 to 0.3 eV": 0.71, "0 to 1.5 eV": 0.68}, "shares_at_the_fermi_level_percent": {"Ti 3d": 55, "W 5d": 29, "the rest": 16}, "states_at_the_fermi_level_per_eV_per_atom_of_its_element": {"Ti 3d": 1.07, "W 5d": 0.57}}, "structure": {"origin_choice": 2, "cell": {"a": 3.167, "b": 4.487, "c": 9.157}, "sites": [["Ti", "2a", 0.25, 0.25, 0.0235], ["Ti", "2b", 0.25, 0.75, 0.2525], ["W", "2a", 0.25, 0.25, 0.4944], ["W", "2b", 0.25, 0.75, 0.7412]], "relaxed_in": "r²SCAN", "starting_structure": "a calculated one from the Open Quantum Materials Database"}, "ground_state": {"method": "r²SCAN", "program": "our DFT code", "energy_above_hull_meV_per_atom": 52, "magnetic_order": "none"}, "notes_on_the_results": {"notes": ["Within 1.5 eV of the Fermi level the density of states, per eV and atom and averaged over about 0.1 eV, is highest (1.78) at −0.55 eV. It stays above half of that from −1.83 to +0.03 eV. Within 1.5 eV of the Fermi level it is lowest (0.47) at +1.25 eV.", "The remaining notes are on the crystal's structure and ground state.", "Another structure of this formula, one from OQMD in space group Cmmm, lies 7 meV per atom below the crystal."]}, "run_times": {"this_property": ["Our DFT code, r²SCAN single point with density of states (8 atoms, 352 k-points, 2,205-point k-mesh for the density of states): 15 s on 16 vCPUs (AMD EPYC)."]}}